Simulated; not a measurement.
{"formula": "Tl2CuRhBr6", "space_group": "Fm-3m", "property": "electric field gradients and quadrupole couplings", "method": {"name": "r²SCAN+rVV10", "program": "dft", "known_error": "In our tests on 74 crystals, 83 quadrupole couplings of various elements lay typically 10% from the measured ones, and within 25% four times in five, though small ones can be far off."}, "notes": ["The gradients are for atoms at rest. Vzz is the tensor's principal value of largest size. A coupling is the size of eQVzz/h, for the isotope's tabulated quadrupole moment Q (Stone, IAEA, INDC(NDS)-0833, 2021).", "Spin–orbit coupling is left out, which can move the gradients at and beside Tl. In our tests it moved some heavy elements' by next to nothing, and Bi's in Bi₂Se₃ by over half.", "The remaining notes are on the crystal's structure and ground state.", "r²SCAN binds monovalent Cu in halides too weakly against divalent Cu and the metal, by 0.3 to 0.5 eV for each Cu atom in our tests against measurement. So it makes the real CuCl, CuBr and CuI unstable, and halides with less Cu too stable.", "r²SCAN+rVV10 puts Cu's and Ag's filled d levels too high, so such a compound's gap is typically 1 to 2 eV too narrow, and can close."], "structure": {"cell": {"a": 10.162}, "sites": [["Tl", "8c", 0.25, 0.25, 0.25], ["Cu", "4a", 0, 0, 0], ["Rh", "4b", 0.5, 0.5, 0.5], ["Br", "24e", 0.2533, 0, 0]], "relaxed_in": "r²SCAN+rVV10", "starting_structure": "a calculated one from the Open Quantum Materials Database"}, "values": {"sites": {"Tl": {"Vzz_1e21_V_per_m2": 0.0}, "Cu": {"Vzz_1e21_V_per_m2": 0.0}, "Rh": {"Vzz_1e21_V_per_m2": 0.0}, "Br": {"Vzz_1e21_V_per_m2": 43.5, "asymmetry": 0.0, "Vzz_axis": "along ⟨100⟩ (along its bonds to Cu and Rh)", "isotope": "79Br", "quadrupole_coupling_size_MHz": 324, "highest_NQR_line_MHz": 162}}}, "ground_state": {"method": "r²SCAN+rVV10", "program": "dft", "energy_above_hull_meV_per_atom": 46, "magnetic_order": "none"}, "notes_on_the_results": {"notes": ["Among the atoms of Br, Vzz lies along 3 different directions.", "By Löwdin's projections, Br's p orbital along the axis of Vzz holds 1.58 electrons, and the two across it 1.89 each on average. These counts move charge from anions to cations, so they compare only between sites with like neighbours, and to about 0.03 electron. In our tests such counts followed large changes of a gradient, but not always those of about 10%."]}, "run_times": {"this_property": ["r²SCAN+rVV10 single point with electric field gradients (10 atoms, 6×6×6 k-mesh): 16 s on 4 vCPUs (Intel Xeon).", "r²SCAN+rVV10 single point (10 atoms, 6×6×6 k-mesh): 19 s on 4 vCPUs (Intel Xeon).", "Together these used 2.3 vCPU-minutes."]}}